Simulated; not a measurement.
{"formula": "ScNi4Cu2", "space_group": "I4/mmm", "property": "electric field gradients and quadrupole couplings", "method": {"name": "r²SCAN", "program": "our DFT code", "known_error": "In our tests on 74 crystals, 83 quadrupole couplings of various elements lay typically 10% from the measured ones, and within 25% four times in five, though small ones can be far off."}, "notes": ["The gradients are for atoms at rest. Vzz is the tensor's principal value of largest size. A coupling is the size of eQVzz/h, for the isotope's tabulated quadrupole moment Q (Stone, IAEA, INDC(NDS)-0833, 2021).", "The gradient at Ni is less sure than the known error says. In our repeats of gradients over 0.3 × 10²¹ V/m² that passed our other checks, our DFT code's and VASP's sizes differed by over a quarter at 17 of 48 sites of Ni and 12 of 44 of Ir, against 4% of all others."], "caution": "Some of these results are doubtful; see the notes after them.", "values": {"sites": {"Sc": {"Vzz_1e21_V_per_m2": -0.54, "asymmetry": 0.0, "isotope": "45Sc", "quadrupole_coupling_size_MHz": 2.85, "highest_NQR_line_MHz": 0.611}, "Ni": {"Vzz_1e21_V_per_m2": 3.91, "asymmetry": 0.27, "isotope": "61Ni", "quadrupole_coupling_size_MHz": 15.3, "highest_NQR_line_MHz": 7.74}, "Cu": {"Vzz_1e21_V_per_m2": -0.74, "asymmetry": 0.0, "Vzz_axis": "along c (towards a neighbouring Cu)", "isotope": "63Cu", "quadrupole_coupling_size_MHz": 3.91, "highest_NQR_line_MHz": 1.96}}}, "structure": {"cell": {"a": 6.016, "c": 4.713}, "sites": [["Sc", "2a", 0, 0, 0], ["Ni", "8h", 0.3044, 0.3044, 0], ["Cu", "4d", 0, 0.5, 0.25]], "relaxed_in": "r²SCAN", "starting_structure": "a calculated one from the Alexandria database"}, "ground_state": {"method": "r²SCAN", "program": "our DFT code", "energy_above_hull_meV_per_atom": 109, "magnetic_order": "none"}, "notes_on_the_results": {"notes": ["By Löwdin's projections, Cu's d orbitals hold 9.73 electrons, and dxy + dx²−y² − (dxz + dyz)/2 − dz² is −0.01, with z along the axis of Vzz. These counts move charge from anions to cations, so they compare only between sites with like neighbours, and to about 0.03 electron. A positive imbalance makes Vzz more positive, but uneven p orbitals, which aren't counted, often outweigh it.", "At Sc and Ni, a coarser mesh of k-points may change the gradient by up to a quarter, or by 0.04 × 10²¹ V/m² where it is small."]}, "run_times": {"this_property": ["Our DFT code, r²SCAN single point with electric field gradients (7 atoms, 17×17×17 k-mesh): 16 s on 16 vCPUs (Intel Xeon).", "Our DFT code, r²SCAN single point with electric field gradients (7 atoms, 14×14×14 k-mesh): 41 s on 4 vCPUs (Intel Xeon).", "Our DFT code, r²SCAN single point (7 atoms, 11×11×11 k-mesh): 43 s on 4 vCPUs (Intel Xeon).", "Together these used 9.9 vCPU-minutes."]}}